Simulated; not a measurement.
{"formula": "Tl2ZnSnBr6", "space_group": "R-3", "property": "effective masses", "method": {"name": "r²SCAN+rVV10 without spin–orbit coupling or phonons, as the bare bands' conductivity masses, averaged over each edge's carriers at 300 K", "program": "The DFT code and BoltzTraP2 26.3.1", "known_error": "In our tests against HSE06 with spin–orbit coupling, r²SCAN's mean masses were 8% off for the electrons of 12 semiconductors and 13% off for the holes of nine, which were mostly too light."}, "notes": ["A carrier's mass is the harmonic mean over directions.", "The distance to the next band is the least at one k-point, among the states within 0.1 eV of the edge.", "Spin–orbit coupling on its heavy atoms can change the masses markedly.", "Coordinates of k are in the reciprocal axes of the conventional cell.", "The remaining notes are on the crystal's structure and ground state.", "Without spin–orbit coupling, the gap in r²SCAN+rVV10 of a halide of Tl or Pb is typically about 10% too narrow."], "structure": {"cell": {"a": 7.769, "c": 17.975}, "sites": [["Tl", "6c", 0, 0, 0.236], ["Zn", "3a", 0, 0, 0], ["Sn", "3b", 0, 0, 0.5], ["Br", "18f", 0.0272, 0.4371, 0.7489]], "relaxed_in": "r²SCAN+rVV10", "starting_structure": "a calculated one from the Alexandria database"}, "values": {"electron_mass_mₑ": 0.37, "electron_masses_by_direction_mₑ": {"in the ab plane": 0.36, "along c": 0.39}, "electron_density_of_states_mass_mₑ": 0.78, "effective_density_of_conduction_states_at_300_K_per_cm3": 1.7e+19, "conduction_bottom_at": "zone-boundary point k = (0.5, 0, 0.5)", "distance_to_the_next_conduction_band_eV": 1.59, "hole_mass_mₑ": 0.83, "hole_masses_by_direction_mₑ": {"in the ab plane": 0.77, "along c": 0.98}, "hole_density_of_states_mass_mₑ": 2.2, "effective_density_of_valence_states_at_300_K_per_cm3": 7.9e+19, "valence_top_at": "zone-boundary point k = (0, 0.5, 1)", "distance_to_the_next_valence_band_eV": 0.98}, "ground_state": {"method": "r²SCAN+rVV10", "program": "dft", "energy_above_hull_meV_per_atom": 70, "magnetic_order": "none"}, "notes_on_the_results": {"notes": ["The remaining notes are on the crystal's structure and ground state.", "The crystal's relaxation began in space group R3 with 10 atoms in the primitive cell, and ended within 0.03 Å of the higher symmetry of space group R-3."]}, "run_times": {"this_property": ["r²SCAN+rVV10 single point with band energies (10 atoms, 3×3×3 k-mesh, bands at 30 k-points): 7 s on 4 vCPUs (AMD EPYC).", "r²SCAN+rVV10 single point with band energies, 5 runs (10 atoms, 3×3×3 k-mesh): from 7 s (bands at 203 k-points) to 24 s (bands at 268 k-points) on 16 vCPUs, summing to 67 s.", "BoltzTraP2, band interpolation and Boltzmann transport (10 atoms, 2 bands, 672 irreducible k-points): 17 s on 4 vCPUs (AMD EPYC).", "Together these used 19 vCPU-minutes."]}}